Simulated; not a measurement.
{"formula": "LaYFe10", "space_group": "Pmmm", "property": "plasma frequency and Fermi velocity", "method": {"name": "r²SCAN", "program": "The DFT code and BoltzTraP2 26.3.1", "known_error": "In our tests on 28 metals, its plasma frequencies missed the measured ones by 13% in the median and were mostly too high, most of all in the magnets Fe and FeSn, at 1.7 and 2.6 times the measured."}, "notes": ["BoltzTraP2 interpolated the bands from 3563 irreducible k-points. The sums over the Fermi surface are at 300 K, without spin–orbit coupling. The plasma frequency is Drude's, unscreened. All electrons are taken to have one mean free path λ, which isn't calculated. Correlations that make electrons heavier are left out.", "These are the figures of the magnetic order that is given, and can change much with that order.", "The remaining notes are on the crystal's structure and ground state.", "r²SCAN puts the magnetic metals Cr, Fe and Co too low in energy beside many of their compounds, so one that has been made can seem unstable, most of all where that element is among its competing phases.", "r²SCAN can give a metal moments that are too large, or that the real one lacks, and can choose the wrong order."], "values": {"plasma_frequency_eV": 3.63, "rms_fermi_velocity_1e5_m_per_s": 3.17, "resistivity_times_mean_free_path_1e-16_ohm_m2": 16.3, "lowest_plasma_frequency_eV": 3.41, "highest_plasma_frequency_eV": 3.85, "resistivity_times_mean_free_path_along_best_axis_1e-16_ohm_m2": 14.5, "resistivity_times_mean_free_path_along_worst_axis_1e-16_ohm_m2": 18.5, "spin_polarisation_of_current_percent": 58}, "structure": {"cell": {"a": 3.928, "b": 5.221, "c": 9.043}, "sites": [["La", "1a", 0, 0, 0], ["Y", "1g", 0, 0.5, 0.5], ["Fe", "1d", 0.5, 0, 0.5], ["Fe", "1f", 0.5, 0.5, 0], ["Fe", "2q", 0, 0, 0.3372], ["Fe", "2r", 0, 0.5, 0.171], ["Fe", "4v", 0.5, 0.2547, 0.2584]], "relaxed_in": "r²SCAN", "starting_structure": "a guess, made by putting other elements into a known structure and scaling its cell"}, "ground_state": {"method": "r²SCAN", "program": "dft", "energy_above_hull_meV_per_atom": 74, "magnetic_order": "ferromagnetic"}, "notes_on_the_results": {"notes": ["The plasma frequency is 3.85 eV along a, 3.62 along b and 3.41 along c, with a root mean square of 3.63.", "The resistivity times λ is 14.5 × 10⁻¹⁶ Ω m² along a, 16.4 along b and 18.5 along c, with a harmonic mean of 16.3.", "The mean plasma frequency is 3.23 eV for the majority spin and 1.66 eV for the minority spin, which add in squares. In these sums the two spins have 0.15 and 0.63 states per eV and atom, with root-mean-square velocities of 6.52 and 1.60 × 10⁵ m/s. With one relaxation time, the current's spin polarisation is 58%, in favour of the majority spin."]}, "run_times": {"this_property": ["r²SCAN single point with band energies, 22 runs (12 atoms, 504 k-points, spin-polarised): from 19 s (bands at 80 k-points) to 2.1 min (bands at 356 k-points) on 16 vCPUs, summing to 17 min.", "BoltzTraP2, band interpolation and Boltzmann transport, 4 runs (12 atoms, 18 bands): from 14 s (80 irreducible k-points) to 32 s (1,320 irreducible k-points) on 4 vCPUs (AMD EPYC), summing to 83 s.", "BoltzTraP2, band interpolation and Boltzmann transport (12 atoms, 18 bands, 3,563 irreducible k-points): 86 s on 32 vCPUs (AMD EPYC).", "Together these used 5.5 vCPU-hours."]}}